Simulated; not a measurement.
{"material": "Si₀.₇₈₁₂₅Ge₀.₂₁₈₇₅/Si₀.₂₅Ge₀.₇₅ on Si₀.₅Ge₀.₅(110)", "family": "junctions of silicon, germanium and tin", "design": {"substrate": "Si0.5Ge0.5", "face": "110", "first": "Si0.78125Ge0.21875", "second": "Si0.25Ge0.75"}, "junction": "Si₀.₇₈₁₂₅Ge₀.₂₁₈₇₅/Si₀.₂₅Ge₀.₇₅ on Si₀.₅Ge₀.₅(110)", "substrate": "Si0.5Ge0.5", "face": "110", "method": "VASP. Each layer is strained to the substrate's lattice and relaxed in r²SCAN+rVV10. Its band edges are HSE06's, plus the shift that spin–orbit coupling gives the valence edge in r²SCAN. A superlattice of the two, relaxed in r²SCAN, lines them up. An alloy's conduction edge is the centre of its lowest unfolded valley. Its valence edge comes from the centre of its cell's three top levels, split again by the standard three-band formula, with its parents' calculated splitting under this strain and the cell's own strength of spin–orbit coupling.", "check_against_measurements": {"summary": "Against 19 measured junctions on (001), the barrier for holes missed by 0.10 eV on average, which passed narrowly. Most were measured by only one laboratory each, 17 have pure silicon as one side, and only three differ in tin, by up to 10%. The four barriers for electrons all join silicon to alloys with at most 35% germanium, so those in germanium-rich or tin alloys are unchecked, as are junctions of germanium with its tin alloys, the (110) face and the gaps.", "properties": {"barrier for holes": {"bar": "met", "least_change_taken_as_resolved": "0.2 eV"}, "barrier for electrons": {"bar": "missed, with only four measured junctions against the six needed, though those were 0.05 eV off on average", "least_change_taken_as_resolved": "0.2 eV"}}}, "limits": "The atoms are at rest and the interfaces abrupt. Each layer is taken as coherent and uniform, whether or not it could be grown so. This method's gaps are mostly too small, by up to about 0.3 eV in cubic III–V compounds, 0.5 in cubic II–VI ones and 0.9 in ZnO, so it can close a narrow gap that is really open. Against the centre of the top levels in cells of 256 atoms, in r²SCAN without spin–orbit coupling, an alloy's valence edge was mostly within 0.04 eV, but up to 0.12 too low in alloys of very unlike anions, whose highest, partly localised level lay up to 0.18 above it. The small cell also mixes the valleys, so the conduction edge can lie 0.3 eV above the cell's lowest level, and is then uncertain by about 0.1.", "definition": "A barrier is the step in energy that a carrier meets in passing from the first layer into the second, as the mean of the superlattice's two interfaces. For electrons it is the second layer's conduction edge less the first's, and for holes the first layer's valence edge less the second's.", "barriers_eV": {"HSE06": {"electrons": 0.273, "holes": -0.389}, "HSE06 with spin–orbit coupling": {"electrons": 0.273, "holes": -0.446}}, "alignment_as_calculated": "of type II, with electrons in the first layer and holes in the second, whose edges lie 0.54 eV apart", "first_layer": {"material": "Si0.78125Ge0.21875", "cell": "one special quasirandom structure of 32 atoms", "unstrained_a_by_Vegards_law_A": 5.48, "mean_strain_in_plane_percent": 1.11, "strain_along_growth_axis_percent": -0.67, "mean_tensile_stress_in_plane_GPa": 2.6, "mean_bond_lengths_A": {"Ge–Ge": 2.449, "Si–Ge": 2.403, "Si–Si": 2.371}, "band_gap_eV": {"HSE06": 1.001, "HSE06 with spin–orbit coupling": 0.988}, "HSE06_valleys_above_conduction_edge_eV": {"Δ": [0.0, 0.0, 0.05], "X": [0.11, 0.12, 0.07], "L": [0.62, 0.61, 0.82, 0.83], "Γ": [1.91]}, "splitting_of_top_two_valence_bands_from_its_parents_under_this_strain_eV": 0.116, "small_cells_own_highest_level_above_the_valence_edge_eV": 0.016, "structure_before_relaxing": {"cell_A": [[7.836, 0.0, 0.0], [0.0, 11.082, 0.0], [0.0, 0.0, 7.699]], "symbols": ["Si", "Si", "Si", "Si", "Si", "Si", "Si", "Si", "Si", "Si", "Si", "Si", "Si", "Si", "Si", "Ge", "Si", "Si", "Ge", "Si", "Ge", "Si", "Si", "Si", "Si", "Si", "Ge", "Si", "Ge", "Ge", "Ge", "Si"], "positions_A": [[0.0, 0.0, 0.962], [0.0, 1.385, 2.887], [1.959, 2.77, 2.887], [1.959, 4.156, 0.962], [0.0, 0.0, 4.812], [0.0, 1.385, 6.736], [1.959, 2.77, 6.736], [1.959, 4.156, 4.812], [0.0, 5.541, 0.962], [0.0, 6.926, 2.887], [1.959, 8.312, 2.887], [1.959, 9.697, 0.962], [0.0, 5.541, 4.812], [0.0, 6.926, 6.736], [1.959, 8.312, 6.736], [1.959, 9.697, 4.812], [3.918, 0.0, 0.962], [3.918, 1.385, 2.887], [5.877, 2.77, 2.887], [5.877, 4.156, 0.962], [3.918, 0.0, 4.812], [3.918, 1.385, 6.736], [5.877, 2.77, 6.736], [5.877, 4.156, 4.812], [3.918, 5.541, 0.962], [3.918, 6.926, 2.887], [5.877, 8.312, 2.887], [5.877, 9.697, 0.962], [3.918, 5.541, 4.812], [3.918, 6.926, 6.736], [5.877, 8.312, 6.736], [5.877, 9.697, 4.812]]}, "structure_after_relaxing": {"cell_A": [[7.836, 0.0, 0.0], [0.0, 11.082, 0.0], [0.0, 0.0, 7.698]], "symbols": ["Si", "Si", "Si", "Si", "Si", "Si", "Si", "Si", "Si", "Si", "Si", "Si", "Si", "Si", "Si", "Ge", "Si", "Si", "Ge", "Si", "Ge", "Si", "Si", "Si", "Si", "Si", "Ge", "Si", "Ge", "Ge", "Ge", "Si"], "positions_A": [[0.009, 0.004, 0.963], [0.024, 1.377, 2.879], [1.948, 2.758, 2.88], [1.952, 4.151, 0.966], [-0.014, 0.024, 4.81], [-0.0, 1.397, 6.744], [1.952, 2.764, 6.743], [1.932, 4.125, 4.809], [0.007, 5.524, 0.96], [0.022, 6.901, 2.879], [1.952, 8.283, 2.854], [1.95, 9.706, 0.962], [0.011, 5.529, 4.815], [0.026, 6.907, 6.745], [1.927, 8.305, 6.767], [1.929, 9.68, 4.811], [3.908, 0.001, 0.959], [3.893, 1.401, 2.86], [5.887, 2.764, 2.876], [5.884, 4.183, 0.943], [3.933, 0.019, 4.816], [3.917, 1.422, 6.764], [5.883, 2.773, 6.747], [5.905, 4.157, 4.831], [3.912, 5.507, 0.982], [3.897, 6.926, 2.858], [5.885, 8.305, 2.878], [5.884, 9.754, 0.967], [3.908, 5.509, 4.789], [3.893, 6.936, 6.764], [5.912, 8.329, 6.743], [5.906, 9.728, 4.806]]}}, "second_layer": {"material": "Si0.25Ge0.75", "cell": "one special quasirandom structure of 32 atoms", "unstrained_a_by_Vegards_law_A": 5.596, "mean_strain_in_plane_percent": -0.98, "strain_along_growth_axis_percent": 0.2, "mean_tensile_stress_in_plane_GPa": -1.6, "mean_bond_lengths_A": {"Ge–Ge": 2.428, "Si–Ge": 2.389, "Si–Si": 2.356}, "band_gap_eV": {"HSE06": 0.885, "HSE06 with spin–orbit coupling": 0.815}, "HSE06_valleys_above_conduction_edge_eV": {"Δ": [0.1, 0.1, 0.0], "X": [0.24, 0.21, 0.07], "L": [0.3, 0.32, 0.16, 0.17], "Γ": [0.91]}, "splitting_of_top_two_valence_bands_from_its_parents_under_this_strain_eV": 0.072, "small_cells_own_highest_level_above_the_valence_edge_eV": -0.013, "structure_before_relaxing": {"cell_A": [[7.836, 0.0, 0.0], [0.0, 11.082, 0.0], [0.0, 0.0, 7.961]], "symbols": ["Ge", "Ge", "Ge", "Ge", "Ge", "Ge", "Ge", "Si", "Si", "Ge", "Ge", "Ge", "Ge", "Ge", "Ge", "Ge", "Ge", "Ge", "Ge", "Ge", "Ge", "Ge", "Si", "Ge", "Si", "Si", "Ge", "Ge", "Si", "Ge", "Si", "Si"], "positions_A": [[0.0, 0.0, 0.995], [0.0, 1.385, 2.985], [1.959, 2.77, 2.985], [1.959, 4.156, 0.995], [0.0, 0.0, 4.976], [0.0, 1.385, 6.966], [1.959, 2.77, 6.966], [1.959, 4.156, 4.976], [0.0, 5.541, 0.995], [0.0, 6.926, 2.985], [1.959, 8.312, 2.985], [1.959, 9.697, 0.995], [0.0, 5.541, 4.976], [0.0, 6.926, 6.966], [1.959, 8.312, 6.966], [1.959, 9.697, 4.976], [3.918, 0.0, 0.995], [3.918, 1.385, 2.985], [5.877, 2.77, 2.985], [5.877, 4.156, 0.995], [3.918, 0.0, 4.976], [3.918, 1.385, 6.966], [5.877, 2.77, 6.966], [5.877, 4.156, 4.976], [3.918, 5.541, 0.995], [3.918, 6.926, 2.985], [5.877, 8.312, 2.985], [5.877, 9.697, 0.995], [3.918, 5.541, 4.976], [3.918, 6.926, 6.966], [5.877, 8.312, 6.966], [5.877, 9.697, 4.976]]}, "structure_after_relaxing": {"cell_A": [[7.836, 0.0, 0.0], [0.0, 11.082, 0.0], [0.0, 0.0, 7.93]], "symbols": ["Ge", "Ge", "Ge", "Ge", "Ge", "Ge", "Ge", "Si", "Si", "Ge", "Ge", "Ge", "Ge", "Ge", "Ge", "Ge", "Ge", "Ge", "Ge", "Ge", "Ge", "Ge", "Si", "Ge", "Si", "Si", "Ge", "Ge", "Si", "Ge", "Si", "Si"], "positions_A": [[-0.005, 0.006, 0.987], [-0.003, 1.387, 2.983], [1.964, 2.811, 3.001], [1.963, 4.209, 0.992], [-0.036, -0.025, 4.962], [-0.025, 1.417, 6.93], [1.968, 2.818, 6.913], [1.99, 4.186, 4.957], [-0.012, 5.551, 0.983], [-0.006, 6.893, 2.954], [1.99, 8.272, 2.97], [1.967, 9.685, 0.991], [0.019, 5.523, 4.963], [-0.029, 6.921, 6.957], [1.963, 8.295, 6.941], [1.962, 9.679, 4.956], [3.924, 0.012, 0.983], [3.923, 1.381, 2.979], [5.875, 2.796, 2.969], [5.872, 4.182, 0.967], [3.954, -0.019, 4.966], [3.945, 1.411, 6.934], [5.87, 2.8, 6.942], [5.846, 4.158, 4.979], [3.929, 5.573, 1.008], [3.924, 6.872, 2.98], [5.846, 8.291, 3.001], [5.87, 9.656, 0.969], [3.901, 5.546, 4.938], [3.945, 6.897, 6.931], [5.871, 8.311, 6.914], [5.873, 9.651, 4.979]]}}, "superlattice_before_relaxing": {"cell_A": [[7.836, 0.0, 0.0], [0.0, 11.082, 0.0], [0.0, 0.0, 31.256]], "symbols": ["Si", "Si", "Si", "Si", "Si", "Si", "Si", "Si", "Si", "Si", "Si", "Si", "Si", "Si", "Si", "Ge", "Si", "Si", "Ge", "Si", "Ge", "Si", "Si", "Si", "Si", "Si", "Ge", "Si", "Ge", "Ge", "Ge", "Si", "Si", "Si", "Si", "Si", "Si", "Si", "Si", "Si", "Si", "Si", "Si", "Si", "Si", "Si", "Si", "Ge", "Si", "Si", "Ge", "Si", "Ge", "Si", "Si", "Si", "Si", "Si", "Ge", "Si", "Ge", "Ge", "Ge", "Si", "Ge", "Ge", "Ge", "Ge", "Ge", "Ge", "Ge", "Si", "Si", "Ge", "Ge", "Ge", "Ge", "Ge", "Ge", "Ge", "Ge", "Ge", "Ge", "Ge", "Ge", "Ge", "Si", "Ge", "Si", "Si", "Ge", "Ge", "Si", "Ge", "Si", "Si", "Ge", "Ge", "Ge", "Ge", "Ge", "Ge", "Ge", "Si", "Si", "Ge", "Ge", "Ge", "Ge", "Ge", "Ge", "Ge", "Ge", "Ge", "Ge", "Ge", "Ge", "Ge", "Si", "Ge", "Si", "Si", "Ge", "Ge", "Si", "Ge", "Si", "Si"], "positions_A": [[0.009, 0.004, 0.963], [0.024, 1.377, 2.879], [1.948, 2.758, 2.88], [1.952, 4.151, 0.966], [7.822, 0.024, 4.81], [7.836, 1.397, 6.744], [1.952, 2.764, 6.743], [1.932, 4.125, 4.809], [0.007, 5.524, 0.96], [0.022, 6.901, 2.879], [1.952, 8.283, 2.854], [1.95, 9.706, 0.962], [0.011, 5.529, 4.815], [0.026, 6.907, 6.745], [1.927, 8.305, 6.767], [1.929, 9.68, 4.811], [3.908, 0.001, 0.959], [3.893, 1.401, 2.86], [5.887, 2.764, 2.876], [5.884, 4.183, 0.943], [3.933, 0.019, 4.816], [3.917, 1.422, 6.764], [5.883, 2.773, 6.747], [5.905, 4.157, 4.831], [3.912, 5.507, 0.982], [3.897, 6.926, 2.858], [5.885, 8.305, 2.878], [5.884, 9.754, 0.967], [3.908, 5.509, 4.789], [3.893, 6.936, 6.764], [5.912, 8.329, 6.743], [5.906, 9.728, 4.806], [0.009, 0.004, 8.661], [0.024, 1.377, 10.577], [1.948, 2.758, 10.578], [1.952, 4.151, 8.664], [7.822, 0.024, 12.508], [7.836, 1.397, 14.442], [1.952, 2.764, 14.441], [1.932, 4.125, 12.507], [0.007, 5.524, 8.658], [0.022, 6.901, 10.577], [1.952, 8.283, 10.553], [1.95, 9.706, 8.66], [0.011, 5.529, 12.513], [0.026, 6.907, 14.443], [1.927, 8.305, 14.465], [1.929, 9.68, 12.509], [3.908, 0.001, 8.657], [3.893, 1.401, 10.558], [5.887, 2.764, 10.574], [5.884, 4.183, 8.641], [3.933, 0.019, 12.514], [3.917, 1.422, 14.462], [5.883, 2.773, 14.445], [5.905, 4.157, 12.53], [3.912, 5.507, 8.68], [3.897, 6.926, 10.557], [5.885, 8.305, 10.576], [5.884, 9.754, 8.665], [3.908, 5.509, 12.487], [3.893, 6.936, 14.462], [5.912, 8.329, 14.441], [5.906, 9.728, 12.504], [7.831, 0.006, 16.383], [7.833, 1.387, 18.379], [1.964, 2.811, 18.397], [1.963, 4.209, 16.388], [7.8, 11.057, 20.358], [7.811, 1.417, 22.327], [1.968, 2.818, 22.309], [1.99, 4.186, 20.353], [7.824, 5.551, 16.379], [7.83, 6.893, 18.35], [1.99, 8.272, 18.366], [1.967, 9.685, 16.387], [0.019, 5.523, 20.359], [7.807, 6.921, 22.353], [1.963, 8.295, 22.338], [1.962, 9.679, 20.352], [3.924, 0.012, 16.38], [3.923, 1.381, 18.376], [5.875, 2.796, 18.365], [5.872, 4.182, 16.363], [3.954, 11.063, 20.362], [3.945, 1.411, 22.33], [5.87, 2.8, 22.338], [5.846, 4.158, 20.376], [3.929, 5.573, 16.405], [3.924, 6.872, 18.376], [5.846, 8.291, 18.398], [5.87, 9.656, 16.365], [3.901, 5.546, 20.334], [3.945, 6.897, 22.327], [5.871, 8.311, 22.31], [5.873, 9.651, 20.375], [7.831, 0.006, 24.313], [7.833, 1.387, 26.309], [1.964, 2.811, 26.327], [1.963, 4.209, 24.318], [7.8, 11.057, 28.288], [7.811, 1.417, 30.257], [1.968, 2.818, 30.239], [1.99, 4.186, 28.283], [7.824, 5.551, 24.309], [7.83, 6.893, 26.28], [1.99, 8.272, 26.296], [1.967, 9.685, 24.317], [0.019, 5.523, 28.289], [7.807, 6.921, 30.283], [1.963, 8.295, 30.268], [1.962, 9.679, 28.282], [3.924, 0.012, 24.309], [3.923, 1.381, 26.305], [5.875, 2.796, 26.295], [5.872, 4.182, 24.293], [3.954, 11.063, 28.292], [3.945, 1.411, 30.26], [5.87, 2.8, 30.268], [5.846, 4.158, 28.305], [3.929, 5.573, 24.334], [3.924, 6.872, 26.306], [5.846, 8.291, 26.327], [5.87, 9.656, 24.295], [3.901, 5.546, 28.264], [3.945, 6.897, 30.257], [5.871, 8.311, 30.24], [5.873, 9.651, 28.305]]}, "superlattice_after_relaxing": {"cell_A": [[7.836, 0.0, 0.0], [0.0, 11.082, 0.0], [0.0, 0.0, 31.256]], "symbols": ["Si", "Si", "Si", "Si", "Si", "Si", "Si", "Si", "Si", "Si", "Si", "Si", "Si", "Si", "Si", "Ge", "Si", "Si", "Ge", "Si", "Ge", "Si", "Si", "Si", "Si", "Si", "Ge", "Si", "Ge", "Ge", "Ge", "Si", "Si", "Si", "Si", "Si", "Si", "Si", "Si", "Si", "Si", "Si", "Si", "Si", "Si", "Si", "Si", "Ge", "Si", "Si", "Ge", "Si", "Ge", "Si", "Si", "Si", "Si", "Si", "Ge", "Si", "Ge", "Ge", "Ge", "Si", "Ge", "Ge", "Ge", "Ge", "Ge", "Ge", "Ge", "Si", "Si", "Ge", "Ge", "Ge", "Ge", "Ge", "Ge", "Ge", "Ge", "Ge", "Ge", "Ge", "Ge", "Ge", "Si", "Ge", "Si", "Si", "Ge", "Ge", "Si", "Ge", "Si", "Si", "Ge", "Ge", "Ge", "Ge", "Ge", "Ge", "Ge", "Si", "Si", "Ge", "Ge", "Ge", "Ge", "Ge", "Ge", "Ge", "Ge", "Ge", "Ge", "Ge", "Ge", "Ge", "Si", "Ge", "Si", "Si", "Ge", "Ge", "Si", "Ge", "Si", "Si"], "positions_A": [[0.0, -0.023, 0.98], [0.02, 1.37, 2.876], [1.948, 2.755, 2.869], [1.957, 4.184, 0.982], [7.823, 0.025, 4.809], [7.835, 1.395, 6.74], [1.952, 2.759, 6.738], [1.93, 4.115, 4.802], [-0.004, 5.518, 0.986], [0.02, 6.896, 2.891], [1.949, 8.275, 2.86], [1.959, 9.72, 0.995], [0.013, 5.521, 4.818], [0.026, 6.902, 6.742], [1.926, 8.3, 6.762], [1.927, 9.677, 4.81], [3.917, -0.022, 0.998], [3.897, 1.403, 2.867], [5.888, 2.759, 2.877], [5.878, 4.182, 0.951], [3.932, 0.017, 4.815], [3.918, 1.42, 6.76], [5.883, 2.77, 6.742], [5.906, 4.153, 4.828], [3.921, 5.52, 0.959], [3.899, 6.928, 2.844], [5.888, 8.297, 2.864], [5.877, 9.719, 0.928], [3.906, 5.5, 4.773], [3.892, 6.929, 6.753], [5.913, 8.325, 6.727], [5.907, 9.73, 4.789], [0.009, -0.002, 8.649], [0.024, 1.37, 10.561], [1.949, 2.749, 10.561], [1.952, 4.147, 8.654], [7.823, 0.021, 12.493], [7.833, 1.416, 14.402], [1.951, 2.765, 14.408], [1.93, 4.122, 12.482], [0.007, 5.52, 8.652], [0.023, 6.901, 10.566], [1.952, 8.281, 10.539], [1.951, 9.703, 8.65], [0.013, 5.519, 12.49], [0.025, 6.889, 14.418], [1.924, 8.273, 14.426], [1.927, 9.675, 12.494], [3.908, -0.005, 8.645], [3.893, 1.393, 10.541], [5.887, 2.755, 10.559], [5.884, 4.179, 8.632], [3.932, 0.012, 12.496], [3.92, 1.45, 14.41], [5.884, 2.774, 14.406], [5.906, 4.159, 12.504], [3.912, 5.503, 8.676], [3.896, 6.924, 10.556], [5.885, 8.303, 10.569], [5.884, 9.749, 8.652], [3.906, 5.498, 12.487], [3.894, 6.925, 14.469], [5.915, 8.298, 14.415], [5.907, 9.728, 12.499], [7.842, 0.035, 16.364], [7.838, 1.393, 18.379], [1.965, 2.814, 18.406], [1.958, 4.172, 16.367], [7.798, 11.059, 20.358], [7.81, 1.418, 22.331], [1.967, 2.82, 22.313], [1.99, 4.193, 20.359], [7.838, 5.555, 16.352], [7.833, 6.897, 18.334], [1.992, 8.284, 18.357], [1.958, 9.673, 16.352], [0.018, 5.531, 20.353], [7.808, 6.925, 22.356], [1.963, 8.303, 22.343], [1.963, 9.683, 20.352], [3.911, 0.035, 16.337], [3.918, 1.376, 18.363], [5.873, 2.797, 18.362], [5.878, 4.182, 16.354], [3.956, 11.065, 20.36], [3.945, 1.413, 22.334], [5.87, 2.803, 22.343], [5.845, 4.159, 20.376], [3.918, 5.556, 16.43], [3.92, 6.87, 18.39], [5.843, 8.297, 18.411], [5.877, 9.696, 16.407], [3.902, 5.553, 20.35], [3.945, 6.904, 22.339], [5.871, 8.316, 22.326], [5.873, 9.649, 20.391], [7.831, 0.013, 24.325], [7.832, 1.393, 26.326], [1.963, 2.818, 26.344], [1.963, 4.211, 24.326], [7.799, 11.064, 28.306], [7.813, 1.399, 30.299], [1.968, 2.815, 30.271], [1.99, 4.187, 28.308], [7.825, 5.555, 24.315], [7.83, 6.893, 26.291], [1.99, 8.277, 26.311], [1.967, 9.691, 24.328], [0.018, 5.534, 28.313], [7.811, 6.94, 30.31], [1.966, 8.331, 30.311], [1.963, 9.685, 28.3], [3.924, 0.019, 24.321], [3.924, 1.389, 26.322], [5.875, 2.805, 26.311], [5.873, 4.184, 24.302], [3.956, 11.072, 28.312], [3.943, 1.385, 30.315], [5.869, 2.797, 30.308], [5.845, 4.155, 28.333], [3.929, 5.575, 24.34], [3.924, 6.874, 26.308], [5.846, 8.294, 26.337], [5.87, 9.663, 24.308], [3.902, 5.555, 28.268], [3.943, 6.91, 30.254], [5.869, 8.343, 30.266], [5.873, 9.653, 28.312]]}, "run_times": ["r²SCAN+rVV10 relaxation of a strained layer in VASP, 2 runs (32 atoms): 1,220 to 4,700 s each on 16 vCPUs (AMD EPYC, Intel Xeon).", "r²SCAN and HSE06 levels of a strained layer in VASP, 2 runs (32 atoms): 1,015 to 2,100 s each on 16 vCPUs (AMD EPYC).", "r²SCAN levels of a strained layer, without and with spin–orbit coupling, in VASP, 2 runs (32 atoms): 677 to 848 s each on 16 vCPUs (Intel Xeon).", "r²SCAN relaxation of the superlattice in VASP (128 atoms): 1,153 s on 60 vCPUs (AMD EPYC)."]}